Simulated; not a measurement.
{"formula": "Cd8Te7Se", "space_group": "F-43m", "property": "phonon spectrum", "method": {"name": "harmonic phonons by finite displacements in r²SCAN+rVV10", "program": "The DFT code for the forces and phonopy 4.13 for the interpolation, with our own scripts for the force constants and sums", "known_error": "In our tests of r²SCAN on insulators without moments, the highest optical frequency at Γ, without any longitudinal shift, was typically 1.3% from the measured one (91 crystals) and the entropy at 298 K 1.2% (62), with nine in ten within about 6 and 4%, but one soft polar mode was 30% too low."}, "notes": ["The force constants are from frozen waves at 3 distinct wavevectors, on a superlattice that is at least 18 Å across.", "The LO–TO splitting is from Born charges and ε∞ found by perturbation theory with r²SCAN.", "The optical frequencies at Γ are without the shift of the longitudinal modes.", "The sums over the modes are given whether or not the crystal survives to each temperature, and leave out anharmonicity and thermal expansion.", "An instability between the calculated wavevectors could be missed, as could a weak one to a uniform strain.", "The Debye temperature is that of a Debye spectrum with the same mean frequency, and can lie far from the usual one, which rests on the sound waves.", "The dispersion's lines are in the reciprocal axes of the conventional cell, and run from Γ up to the wave that doubles the primitive cell. A point with * is interpolated, which is least sure for the lowest branches, and can make a real mode imaginary. At ζ = 0 the longitudinal modes have their shift for that direction.", "The values leave out spin–orbit coupling.", "The remaining notes are on the crystal's structure and ground state.", "Without spin–orbit coupling, a narrow gap in r²SCAN+rVV10 of a compound of Sb, Te, Hg or Tl can be too wide as well as too narrow.", "With spin–orbit coupling a gap in r²SCAN+rVV10 is usually too narrow, so it needn't be nearer the real one than the gap without."], "caution": "The crystal's structure or ground state is in some doubt; see the notes after the results.", "structure": {"cell": {"a": 12.931}, "sites": [["Cd", "16e", 0.1254, 0.1254, 0.1254], ["Cd", "16e", 0.6201, 0.6201, 0.6201], ["Te", "4a", 0, 0, 0], ["Te", "24g", 0.5011, 0.25, 0.25], ["Se", "4b", 0.5, 0.5, 0.5]], "relaxed_in": "r²SCAN+rVV10", "starting_structure": "an ordered model of a disordered alloy, made by putting other elements into a structure from the Materials Project or the Crystallography Open Database and relaxing it with the learned potential PET-OMat"}, "values": {"has_imaginary_modes": false, "highest_frequency_cm-1": 174, "optical_frequencies_at_gamma_cm-1": [27, 27, 27, 27, 27, 27, 27, 27, 34, 34, 34, 34, 34, 34, 107, 110, 110, 110, 130, 130, 131, 134, 134, 134, 141, 141, 141, 141, 141, 141, 147, 147, 148, 148, 148, 148, 152, 152, 152, 152, 152, 152, 162, 162, 162], "highest_longitudinal_frequency_at_gamma_cm-1": 174, "frequencies_at_zone_boundary_cm-1": {"L": [23, 23, 24, 24, 32, 32, 33, 35, 35, 35, 46, 46, 46, 48, 48, 48, 72, 74, 104, 105, 105, 106, 106, 106, 139, 139, 140, 140, 141, 142, 144, 144, 144, 147, 147, 148, 148, 151, 151, 151, 154, 158, 158, 159, 161, 164, 164, 174], "X": [31, 31, 32, 32, 32, 32, 35, 35, 43, 43, 47, 48, 49, 49, 50, 50, 75, 77, 93, 95, 95, 96, 119, 120, 126, 126, 140, 140, 141, 144, 145, 145, 145, 146, 148, 148, 148, 148, 152, 153, 156, 160, 160, 160, 161, 167, 167, 172]}, "dispersion_cm-1": {"(ζ, 0, 0)": {"ζ = 0": [0, 0, 0, 27, 27, 27, 27, 27, 27, 27, 27, 34, 34, 34, 34, 34, 34, 107, 110, 110, 110, 130, 130, 131, 134, 134, 134, 141, 141, 141, 141, 141, 146, 147, 147, 148, 148, 148, 152, 152, 152, 152, 152, 152, 157, 162, 162, 174], "ζ = 1/2*": [19, 19, 29, 30, 30, 30, 36, 36, 37, 37, 38, 38, 40, 40, 40, 42, 43, 99, 102, 102, 103, 107, 125, 125, 130, 130, 140, 140, 141, 143, 143, 143, 146, 146, 147, 147, 151, 151, 151, 152, 153, 155, 157, 157, 160, 165, 165, 173], "ζ = 1": [31, 31, 32, 32, 32, 32, 35, 35, 43, 43, 47, 48, 49, 49, 50, 50, 75, 77, 93, 95, 95, 96, 119, 120, 126, 126, 140, 140, 141, 144, 145, 145, 145, 146, 148, 148, 148, 148, 152, 153, 156, 160, 160, 160, 161, 167, 167, 172]}, "(ζ, ζ, 0)": {"ζ = 0": [0, 0, 0, 27, 27, 27, 27, 27, 27, 27, 27, 34, 34, 34, 34, 34, 34, 107, 110, 110, 110, 130, 130, 131, 134, 134, 134, 141, 141, 141, 141, 141, 146, 147, 147, 148, 148, 148, 152, 152, 152, 152, 152, 152, 157, 162, 162, 174], "ζ = 1/2*": [18, 30, 30, 32, 35, 35, 36, 36, 37, 39, 39, 43, 43, 45, 46, 47, 56, 88, 90, 105, 105, 107, 108, 119, 132, 138, 139, 140, 142, 142, 144, 145, 146, 147, 148, 148, 149, 150, 151, 152, 154, 156, 157, 159, 160, 164, 167, 172], "ζ = 1": [31, 31, 32, 32, 32, 32, 35, 35, 43, 43, 47, 48, 49, 49, 50, 50, 75, 77, 93, 95, 95, 96, 119, 120, 126, 126, 140, 140, 141, 144, 145, 145, 145, 146, 148, 148, 148, 148, 152, 153, 156, 160, 160, 160, 161, 167, 167, 172]}, "(ζ, ζ, ζ)": {"ζ = 0": [0, 0, 0, 27, 27, 27, 27, 27, 27, 27, 27, 34, 34, 34, 34, 34, 34, 107, 110, 110, 110, 130, 130, 131, 134, 134, 134, 141, 141, 141, 141, 141, 146, 147, 147, 148, 148, 148, 152, 152, 152, 152, 152, 152, 157, 162, 162, 174], "ζ = 1/4*": [13, 13, 27, 27, 30, 30, 30, 34, 35, 35, 37, 38, 38, 40, 41, 41, 41, 97, 104, 106, 106, 118, 118, 118, 138, 138, 139, 140, 140, 142, 143, 143, 146, 147, 147, 148, 148, 151, 151, 151, 152, 155, 155, 156, 160, 163, 163, 174], "ζ = 1/2": [23, 23, 24, 24, 32, 32, 33, 35, 35, 35, 46, 46, 46, 48, 48, 48, 72, 74, 104, 105, 105, 106, 106, 106, 139, 139, 140, 140, 141, 142, 144, 144, 144, 147, 147, 148, 148, 151, 151, 151, 154, 158, 158, 159, 161, 164, 164, 174]}}, "density_of_states": {"bin_width_cm-1": 10, "percent_of_modes": [0, 1, 5, 16, 12, 0, 1, 1, 2, 3, 6, 3, 1, 7, 21, 14, 6, 2]}, "mean_frequency_cm-1": 104, "mean_frequency_by_element_cm-1": {"Cd": 95, "Te": 108, "Se": 138}, "debye_temperature_of_the_mean_frequency_K": 199, "widest_gap_cm-1": 0, "zero_point_energy_meV_per_atom": 19.3, "vibrational_free_energy_meV_per_atom": {"50 K": 17, "100 K": 8, "200 K": -23, "298 K": -67, "600 K": -244, "1000 K": -539}, "vibrational_entropy_J_per_K_mol_atoms": {"50 K": 10.5, "100 K": 22.2, "200 K": 37.6, "298 K": 47.2, "600 K": 64.4, "1000 K": 77.1}, "isochoric_heat_capacity_J_per_K_mol_atoms": {"50 K": 13.0, "100 K": 20.2, "200 K": 23.6, "298 K": 24.3, "600 K": 24.8, "1000 K": 24.9}, "isochoric_specific_heat_at_298_K_J_per_g_K": 0.208, "mean_on_site_force_constant_N_per_m": {"Cd": 77, "Te": 107, "Se": 100}, "rms_displacement_along_one_axis_at_298_K_Å": {"Cd": 0.16, "Te": 0.14, "Se": 0.135}, "rms_displacement_along_one_axis_at_0_K_Å": {"Cd": 0.049, "Te": 0.043, "Se": 0.047}}, "ground_state": {"method": "r²SCAN+rVV10", "program": "dft", "energy_above_hull_meV_per_atom": 7, "magnetic_order": "none"}, "notes_on_the_results": {"notes": ["The zone's boundary is listed only where a wave doubles the cell. The softest mode there has 51% of its kinetic energy on Cd and 47% on Te, and moves the atoms mostly across the wavevector.", "The spectrum has no gap wider than 6 cm⁻¹.", "The remaining notes are on the crystal's structure and ground state.", "The ground state's band edges weren't searched for again with spin–orbit coupling, so its gap with that may be too wide."]}, "run_times": {"this_property": ["r²SCAN+rVV10 single point (16 atoms, 128 k-points): 36 s on 4 vCPUs (AMD EPYC).", "r²SCAN+rVV10 single point, 26 runs: from 43 s (16 atoms, 128 k-points) to 3.1 min (32 atoms, 64 k-points) on 16 vCPUs (AMD EPYC), summing to 58 min.", "r²SCAN DFPT permittivity and Born charges with their ground state (16 atoms, 4×4×4 k-mesh, 6×6×6 k-mesh for the density and further k-points of its own for the field's response): 2.7 min on 16 vCPUs (AMD EPYC).", "phonopy, phonon spectrum and thermal properties from given force constants (16 atoms): 2 s on 4 vCPUs (AMD EPYC).", "phonopy, phonon density of states from given force constants (16 atoms): 2 s on 4 vCPUs (Intel Xeon).", "phonopy, phonon dispersion from given force constants (16 atoms): 1 s on 4 vCPUs (Intel Xeon).", "Together these used 16 vCPU-hours."]}}